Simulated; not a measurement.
{"property": "core-level binding energies and their shifts (XPS)", "surface": "amorphous Si₂N₂O with 1.7 NH₂, 3.4 OH and 3.4 NH per nm²", "species": "MeCHO (acetaldehyde), after a reaction on the surface. It has become C2H6NO (with NH2 from the slab, bonded to the surface's Si). Within the slab 1 Si–N bond opened.", "structure_from": "r²SCAN+rVV10 in our DFT code relaxed it, after a search with a learned potential. That search was for the whole adsorbate and met this product on the way, so other products may lie lower, and the barrier to it wasn't calculated. In that functional it lies at -1.35 eV from the clean slab and the free adsorbate.", "series": ["Core levels of the products of the adsorption of aldehydes and ketones on amorphous Si₂N₂O with 1.7 NH₂, 3.4 OH and 3.4 NH per nm², changing the groups on the carbonyl"], "slab": "The slab was cut from a glass that learned NEP potentials quenched from the melt, and that r²SCAN+rVV10 relaxed to zero stress. Its lower part is held, and the cut bonds there are capped with H. The learned PET-MAD-S 1.6 annealed both the glass and the slab's top, and r²SCAN+rVV10 then chose among several forms. Here its cell has 38 N, 19 O, 35 Si, 28 H and 2 C in all, on 1.18 nm², which makes 0.85 of the added species per nm². This is one patch of 1.2 nm² of one glass, whose sites differ from each other and from other patches'. Its top has tetrahedra that share an edge, which may be unusually reactive. The clean face is metastable, as a rearranged form of a slab of 115 atoms lies about 2.6 eV lower in r²SCAN+rVV10.", "definition": "A binding energy is the energy that takes one electron out of that atom's core shell, with the other electrons relaxed and the nuclei held, as in the main line of an X-ray photoelectron spectrum (XPS). It counts from the clean face's vacuum level, with the substrate's own lines held where they are on the clean face, as spectra are aligned in practice. A measured spectrum counts from the sample's Fermi level, and so lies several eV lower, so it's the distances between the lines here, the substrate's included, that compare with one. A shift is this line less the other, so that a positive one is a higher binding energy. Its initial-state part is the change in the depth of the shell's Kohn–Sham level without a hole, and its final-state part is the rest, which is negative where the hole is better screened. Satellites, multiplets and vibrations are left out.", "method": "Plane-wave PAW DFT in VASP 6.6.1, in r²SCAN, HSE06 and PBEsol, all on that one structure, with a cutoff of 450 eV, real-space projectors, Gaussian smearing of 0.05 eV, the Γ point, and the Coulomb kernel cut off across the vacuum. The PAW files are N_GW, O, Si_GW, H and C. Each energy is the difference of two self-consistent total energies, with and without the hole (ΔSCF). The hole is spherical and has no spin, and the rest of the core is frozen. The runs have no spin. The electron leaves the slab. Our own classical correction turns the thin slab, with a hole in every cell, into a thick solid with one hole. It treats the hole as a charge in a layered dielectric (after Komsa and Pasquarello, Phys. Rev. Lett. 110, 095505, 2013), whose permittivity is the slab's own answer to a field in r²SCAN. With a hole the bands' fillings are held, with few or no empty bands, so VASP's warnings of too few bands and of their order are expected. The energy is minimised until a step gains under 3 meV, or for at most 16 steps (twice, if those still gain over 30), in PBEsol from the ground state's orbitals, and then in each other functional from the last one's. That aims at the state which grows out of the ground state, though where the hole pulls an empty level down, electrons can drift into it. Charges are Bader's, from critic2, and count the hole's own. They're only a rough guide to a shift, since a hole makes its atom's basin swell, and the border between two atoms of one element moves easily. So a species' gain of Bader electrons overstates what the hole draws from the slab, most of all where its atom is bonded to the surface. A bond here is a distance within about 0.4 Å of the sum of two covalent radii.", "scale": "The calculation gives only differences, so each functional is made to match one measured line of each element, which no shift depends on: O 1s at 539.9 eV in H2O gas (as given by Ozaki et al., 2016); C 1s at 290.84 eV in CH4 gas (as given by Wang and Chong, 2025); Si 2p3/2 at 107.1 eV in SiH4 gas (our estimate from the 107.3 eV that Ozaki et al., 2016 give for Si 2p, which we take for the doublet's centre); N 1s at 405.52 eV in NH3 gas (as given by Jana and Herbert, 2023).", "known_errors": "Our lab check was on OH, water and small molecules on oxides, half of them on TiO₂. r²SCAN missed 14 measured shifts between two lines of one element in one sample by 0.30 eV on average, or 11% of their mean size (HSE06 by 0.31 eV and PBEsol by 0.29 eV), and by 1.1 at most, and had the right sign in 14 of the 14 of 0.2 eV or more. It missed 4 distances between lines of unlike elements by 0.34 eV on average, or 0.16% (HSE06 by 0.26 eV and PBEsol by 0.53 eV), and by 0.5 at most. That met our own marks. It had no case like this one, with such a species on this sort of substrate, so these values' errors may be larger. On the molecules by which we chose the PAW files, r²SCAN's shifts differed on average from those of all-electron PySCF, whose whole core relaxes, by 0.03 eV for O (2%; 8 molecules; 0.05 eV in the final-state part alone), 0.05 eV for C (1%; 10 molecules; 0.03 eV in the final-state part alone), 0.18 eV for Si (7%; 6 molecules; 0.11 eV in the final-state part alone) and 0.04 eV for N (1%; 8 molecules; 0.02 eV in the final-state part alone). In tests on a few insulators and semiconductors, a line moved by 0.03 eV on average and 0.16 at most with the holes twice as far apart, at the same coverage (21 holes, in PBEsol); by 0.03 eV on average and 0.10 at most with a thicker slab (9 holes, in PBEsol); by 0.01 eV on average and 0.08 at most with a finer k-mesh (15 holes, in PBEsol); by 0.03 eV on average and 0.13 at most with a cutoff of 600 eV and exact projectors (9 holes, in r²SCAN). Between our thin slabs of one compound, the distance of the substrate's own lines from each other varies by up to about 0.4 eV (0.7 in SrTiO₃). No shift of a surface species from a free molecule was checked against measurements, and such a one also has the error of the face's vacuum level. The lines are for this coverage, and include the field of the species in the other cells. In three PBEsol tests outside metals, a quarter of the coverage moved a line by 0.14 to 0.37 eV, or 14 to 27% of the species' change to the vacuum level. A line also depends on its structure: bonds 0.02 Å shorter moved one molecule's Hf 4f by 0.22 eV.", "substrate": {"about": "Its own lines are of a hole on one atom near the clean slab's middle, which is only 5 Å under its outermost atoms, moved by their initial-state shifts to the mean of that element's atoms there.", "binding_energy_eV": {"Si 2p3/2": {"r²SCAN": 106.66, "HSE06": 106.7, "PBEsol": 106.46}, "N 1s": {"r²SCAN": 402.2, "HSE06": 402.26, "PBEsol": 402.29}, "O 1s": {"r²SCAN": 536.35, "HSE06": 536.32, "PBEsol": 536.35}}, "standard_deviation_of_those_atoms'_levels_in_r²SCAN_eV": {"Si": 0.25, "N": 0.28, "O": 0.31}, "electronic_permittivity_in_the_slab's_middle_in_r²SCAN": 3.3, "change_of_the_vacuum_level_from_the_clean_face's_in_r²SCAN_eV": -0.15}, "lines": [{"line": "O 1s", "atom": "O1", "which_is": "O in C2H4O, bonded to C, and to Si of the surface", "atoms_like_it_with_itself": 1, "bond_lengths_ang": {"C": [1.42], "surface Si": [1.62]}, "height_over_the_clean_face's_outermost_heavy_atom_ang": -0.5, "binding_energy_eV": {"r²SCAN": 537.21, "HSE06": 537.18, "PBEsol": 537.24}, "shifts": [{"from": "the substrate's own line", "eV": {"r²SCAN": 0.85, "HSE06": 0.86, "PBEsol": 0.89}, "initial-state_part_in_r²SCAN_eV": 0.54, "final-state_part_in_r²SCAN_eV": 0.31}, {"from": "free MeCHO's O bonded to C", "eV": {"r²SCAN": -1.25, "HSE06": -1.28, "PBEsol": -1.33}, "initial-state_part_in_r²SCAN_eV": 0.36, "final-state_part_in_r²SCAN_eV": -1.61}], "in_r²SCAN": {"bader_charge_without_and_with_the_hole_e": [-1.42, -0.8], "species'_gain_of_bader_electrons_with_the_hole": 0.29, "correction_for_the_hole's_images_already_included_eV": 2.72}}, {"line": "C 1s", "atom": "C2", "which_is": "C in C2H4O, bonded to H, O and C, and to N of the surface", "atoms_like_it_with_itself": 1, "bond_lengths_ang": {"H": [1.1], "O": [1.42], "C": [1.51], "surface N": [1.45]}, "height_over_the_clean_face's_outermost_heavy_atom_ang": 0.3, "binding_energy_eV": {"r²SCAN": 292.54, "HSE06": 292.61, "PBEsol": 292.47}, "shifts": [{"from": "free MeCHO's C bonded to H, O and C", "eV": {"r²SCAN": -1.52, "HSE06": -1.55, "PBEsol": -1.55}, "initial-state_part_in_r²SCAN_eV": 0.17, "final-state_part_in_r²SCAN_eV": -1.69}], "in_r²SCAN": {"bader_charge_without_and_with_the_hole_e": [0.91, -0.21], "species'_gain_of_bader_electrons_with_the_hole": 0.69, "correction_for_the_hole's_images_already_included_eV": 2.86}}, {"line": "C 1s", "atom": "C3", "which_is": "C in C2H4O, bonded to 3 H and C", "atoms_like_it_with_itself": 1, "bond_lengths_ang": {"H": [1.09, 1.09, 1.09], "C": [1.51]}, "height_over_the_clean_face's_outermost_heavy_atom_ang": 1.6, "binding_energy_eV": {"r²SCAN": 290.15, "HSE06": 290.16, "PBEsol": 290.12}, "shifts": [{"from": "free MeCHO's C bonded to 3 H and C", "eV": {"r²SCAN": -1.33, "HSE06": -1.34, "PBEsol": -1.36}, "initial-state_part_in_r²SCAN_eV": -0.28, "final-state_part_in_r²SCAN_eV": -1.05}], "in_r²SCAN": {"bader_charge_without_and_with_the_hole_e": [-0.01, -1.09], "species'_gain_of_bader_electrons_with_the_hole": 0.21, "correction_for_the_hole's_images_already_included_eV": 3.06}}, {"line": "Si 2p3/2", "atom": "Si4", "which_is": "surface Si bonded to O and 2 N, and to O of the species", "atoms_like_it_with_itself": 1, "bond_lengths_ang": {"O": [1.62], "N": [1.76, 1.77], "species O": [1.62]}, "height_over_the_clean_face's_outermost_heavy_atom_ang": -2.1, "binding_energy_eV": {"r²SCAN": 107.26, "HSE06": 107.31, "PBEsol": 107.04}, "shifts": [{"from": "the substrate's own line", "eV": {"r²SCAN": 0.6, "HSE06": 0.61, "PBEsol": 0.58}, "initial-state_part_in_r²SCAN_eV": 0.53, "final-state_part_in_r²SCAN_eV": 0.07}], "in_r²SCAN": {"bader_charge_without_and_with_the_hole_e": [3.14, 3.18], "correction_for_the_hole's_images_already_included_eV": 2.55}}, {"line": "N 1s", "atom": "N5", "which_is": "surface N bonded to 2 H, and to C of the species", "atoms_like_it_with_itself": 1, "bond_lengths_ang": {"H": [1.01, 1.02], "species C": [1.45]}, "hydrogen_bonds": ["accepted from O, 1.74 Å from the H"], "height_over_the_clean_face's_outermost_heavy_atom_ang": -0.3, "binding_energy_eV": {"r²SCAN": 404.17, "HSE06": 404.18, "PBEsol": 404.13}, "shifts": [{"from": "the substrate's own line", "eV": {"r²SCAN": 1.97, "HSE06": 1.92, "PBEsol": 1.84}, "initial-state_part_in_r²SCAN_eV": 1.05, "final-state_part_in_r²SCAN_eV": 0.92}], "in_r²SCAN": {"bader_charge_without_and_with_the_hole_e": [-1.19, -1.25], "correction_for_the_hole's_images_already_included_eV": 2.76}}], "agreement_of_the_functionals": {"shifts_whose_sign_they_agree_on": 6, "shifts_whose_sign_they_disagree_on": 0, "their_mean_span": "0.06 eV, or 5% of the shifts' mean size"}, "clean_face's_top_atoms'_binding_energies_in_r²SCAN_eV": ["O bonded to H and Si, 1.0 Å deep: 537.09", "O bonded to H and Si, 0.4 Å deep: 537.96", "N bonded to H and 2 Si, 1.9 Å deep: 402.54", "N bonded to H and 2 Si, 1.5 Å deep: 403.23", "Si bonded to O and 3 N, 3.4 Å deep: 106.54", "Si bonded to O and 3 N, 2.1 Å deep: 107.15", "N bonded to 2 H and Si, 0.0 Å deep: 403.89", "Si bonded to 4 N, 2.6 Å deep: 106.60", "Si bonded to 4 N, 3.4 Å deep: 106.84", "Si bonded to 3 O and N, 1.8 Å deep: 107.29", "N bonded to 3 Si, 2.8 Å deep: 402.23", "O bonded to 2 Si, 2.8 Å deep: 536.64"], "structure": {"about": "In Å, with z along the outward normal. The atoms with lines are numbered, and the rest of the species and the slab's nearest atoms follow.", "cell_ang": [[10.922, 0.0, 0.0], [0.068, 10.791, 0.0], [0.0, 0.0, 24.0]], "atoms": ["O1 0.00 0.00 0.00", "C2 0.92 0.69 0.84", "C3 0.24 1.00 2.15", "Si4 -0.35 0.06 -1.58", "N5 1.35 1.91 0.19", "H -0.13 0.08 2.60", "H -0.60 1.68 1.97", "H 0.94 1.47 2.84", "H 1.76 0.00 0.99", "H 1.90 2.48 0.82", "H 1.97 1.71 -0.59", "O -1.28 -1.25 -1.80", "H 0.05 2.99 -0.25", "N -1.14 1.49 -2.23", "N 0.98 0.19 -2.75", "Si -0.01 1.45 -3.49", "H -1.35 -1.78 0.95", "O -0.73 3.57 -0.47", "H 3.25 -1.29 -0.99", "O 3.49 3.57 -0.66", "N 3.52 -0.40 -1.37", "H 2.91 4.22 -1.09", "N -1.63 -2.62 0.47", "Si -1.98 -2.59 -1.19", "Si 2.74 0.10 -2.82", "Si -1.57 3.15 -1.79", "N 3.27 1.78 -2.81"]}, "run_times": ["the ground state of a slab in VASP, in PBEsol and then r²SCAN and then HSE06, with its answer to a field (122 atoms): 1,251 s on 16 vCPUs (AMD EPYC).", "a core hole of a slab in VASP, in PBEsol and then r²SCAN and then HSE06, 5 runs (122 atoms): 397 to 1,100 s each on 16 vCPUs (AMD EPYC, Intel Xeon)."]}